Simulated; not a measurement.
{"formula": "Sc2RuGa8", "space_group": "P4/mmm", "property": "electric field gradients and quadrupole couplings", "method": {"name": "r²SCAN", "program": "dft", "known_error": "In our tests on 74 crystals, 83 quadrupole couplings of various elements lay typically 10% from the measured ones, and within 25% four times in five, though small ones can be far off."}, "notes": ["The gradients are for atoms at rest. Vzz is the tensor's principal value of largest size. A coupling is the size of eQVzz/h, for the isotope's tabulated quadrupole moment Q (Stone, IAEA, INDC(NDS)-0833, 2021). A site's number counts its element's sites in the structure's order."], "caution": "Some of these results are doubtful; see the notes after them.", "structure": {"cell": {"a": 4.136, "c": 10.842}, "sites": [["Sc", "2g", 0, 0, 0.3125], ["Ru", "1a", 0, 0, 0], ["Ga", "2e", 0, 0.5, 0.5], ["Ga", "2h", 0.5, 0.5, 0.3099], ["Ga", "4i", 0, 0.5, 0.128]], "relaxed_in": "r²SCAN", "starting_structure": "a calculated one from the Alexandria database"}, "values": {"sites": {"Sc": {"Vzz_1e21_V_per_m2": -0.53, "asymmetry": 0.0, "isotope": "45Sc", "quadrupole_coupling_size_MHz": 2.8, "highest_NQR_line_MHz": 0.6}, "Ru": {"Vzz_1e21_V_per_m2": null}, "Ga1": {"Vzz_1e21_V_per_m2": 6.72, "asymmetry": 0.12, "Vzz_axis": "at right angles to c", "isotope": "69Ga", "quadrupole_coupling_size_MHz": 27.8, "highest_NQR_line_MHz": 13.9}, "Ga2": {"Vzz_1e21_V_per_m2": 5.05, "asymmetry": 0.0, "Vzz_axis": "along c", "isotope": "69Ga", "quadrupole_coupling_size_MHz": 20.9, "highest_NQR_line_MHz": 10.4}, "Ga3": {"Vzz_1e21_V_per_m2": 11.9, "asymmetry": 0.6, "Vzz_axis": "at right angles to c", "isotope": "69Ga", "quadrupole_coupling_size_MHz": 49.1, "highest_NQR_line_MHz": 26.0}}}, "ground_state": {"method": "r²SCAN", "program": "dft", "energy_above_hull_meV_per_atom": 10, "magnetic_order": "none"}, "notes_on_the_results": {"notes": ["In 10²¹ V/m², Vzz comes out as −0.5 (asymmetry 0.00) at Ru. That isn't given as a value, since it changes much with the k-points.", "At Ga1, a coarser mesh of k-points changes the gradient by 8%.", "By Löwdin's projections, Ga1's p orbital along the axis of Vzz holds 0.59 electrons, and the two across it 0.76 each on average; Ga2's p orbital along the axis of Vzz holds 0.64 electrons, and the two across it 0.77 each on average; Ga3's p orbital along the axis of Vzz holds 0.54 electrons, and the two across it 0.75 each on average. These counts move charge from anions to cations, so they compare only between sites with like neighbours, and to about 0.03 electron. In our tests such counts followed large changes of a gradient, but not always those of about 10%.", "At Sc, a coarser mesh of k-points may change the gradient by up to a quarter, or by 0.04 × 10²¹ V/m² where it is small."]}, "run_times": {"this_property": ["r²SCAN single point with electric field gradients (11 atoms, 968 k-points): 10 s on 16 vCPUs (AMD EPYC).", "r²SCAN single point with electric field gradients (11 atoms, 486 k-points): 19 s on 4 vCPUs (AMD EPYC).", "r²SCAN single point (11 atoms, 486 k-points): 15 s on 4 vCPUs (AMD EPYC).", "Together these used 4.9 vCPU-minutes."]}}